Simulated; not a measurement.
{"formula": "ZrRuRhZn", "space_group": "Pmmm", "property": "orbital make-up of the electronic states", "method": {"name": "r²SCAN, with Löwdin's projections of the states", "program": "our DFT code", "known_error": "In our tests on 61 crystals, our DFT code and VASP agreed within 0.05 eV on a centre and 1 point on a share nine times in ten, but another choice of orbitals often changes a share by 10 to 60% of itself, and typically moves a centre by 0.1 eV, or by 0.3 for an early metal's d and 0.7 for a metal's p."}, "notes": ["Our DFT code projects the states on free atoms' orbitals, made orthogonal by Löwdin's method, and our own script averages over energy, so counts and shares are approximate.", "A shell's centre is the mean energy of the middle 80% of its filled states, over all its element's atoms, and its marks are the means around their 10% and 90% points. Its count includes its share of the bonds, so a formally empty shell has one too.", "In our tests against measurement (in arXiv:1505.05245 and arXiv:2007.11150), r²SCAN put the d states of Zn and Cd 1.6 to 3.2 eV too high.", "Energies are from the Fermi level, and states are counted down to −12 eV, or −17 for Zr 4d and Zn 3d. A shell may have gaps between its marks, so its centre is a mean and needn't be a level. Weight in a distant band can pull a mark far out, and the centre too.", "Densities of states are of both spins, and are converged to about 5%, except beside narrow peaks and in dips. Those at the Fermi level are averaged over about 0.1 eV, so beside a steep edge they take in its tail.", "The rest of the states lies in shells that aren't named, such as most elements' outer s, or in no orbital, as between the atoms. Most metals' empty p shells aren't projected on, so their neighbours' counts and shares take in part of that weight."], "values": {"filled_shells": {"Zr 4d": {"electrons_per_atom": 3.0, "centre_eV": -2.86, "lower_mark_eV": -4.9, "upper_mark_eV": -0.8}, "Ru 4d": {"electrons_per_atom": 7.6, "centre_eV": -1.96, "lower_mark_eV": -4.0, "upper_mark_eV": -0.5}, "Rh 4d": {"electrons_per_atom": 8.5, "centre_eV": -2.46, "lower_mark_eV": -4.2, "upper_mark_eV": -0.7}, "Zn 3d": {"electrons_per_atom": 9.9, "centre_eV": -6.82, "lower_mark_eV": -6.9, "upper_mark_eV": -6.3}}, "states_at_the_fermi_level_per_eV_per_atom": 0.49, "mean_states_per_eV_per_atom_in_ranges_from_the_fermi_level": {"−1.5 to 0 eV": 1.07, "−0.3 to 0 eV": 0.66, "0 to 0.3 eV": 0.44, "0 to 1.5 eV": 0.24}, "shares_at_the_fermi_level_percent": {"Ru 4d": 39, "Zr 4d": 23, "Rh 4d": 16, "Zn 3d": 1, "the rest": 22}, "states_at_the_fermi_level_per_eV_per_atom_of_its_element": {"Zr 4d": 0.44, "Ru 4d": 0.76, "Rh 4d": 0.31, "Zn 3d": 0.018}}, "structure": {"cell": {"a": 3.351, "b": 4.249, "c": 4.268}, "sites": [["Zr", "1a", 0, 0, 0], ["Ru", "1f", 0.5, 0.5, 0], ["Rh", "1d", 0.5, 0, 0.5], ["Zn", "1g", 0, 0.5, 0.5]], "relaxed_in": "r²SCAN", "starting_structure": "a calculated one from the Alexandria database"}, "ground_state": {"method": "r²SCAN", "program": "our DFT code", "energy_above_hull_meV_per_atom": 34, "magnetic_order": "none"}, "notes_on_the_results": {"notes": ["Within 1.5 eV of the Fermi level the density of states, per eV and atom and averaged over about 0.1 eV, is highest (1.22) at −0.55 eV. Within 1.5 eV of the Fermi level it is lowest (0.11) at +0.90 eV."]}, "run_times": {"this_property": ["Our DFT code, r²SCAN single point with density of states (4 atoms, 792 k-points, 4,800-point k-mesh for the density of states): 37 s on 4 vCPUs (AMD EPYC)."]}}